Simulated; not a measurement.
{"formula": "Sr2Pd4Ge3As", "space_group": "P-4m2", "property": "plasma frequency and Fermi velocity", "method": {"name": "r²SCAN", "program": "The DFT code and BoltzTraP2 26.3.1", "known_error": "In our tests on 28 metals, its plasma frequencies missed the measured ones by 13% in the median and were mostly too high, most of all in the magnets Fe and FeSn, at 1.7 and 2.6 times the measured."}, "notes": ["BoltzTraP2 interpolated the bands from 660 irreducible k-points. The sums over the Fermi surface are at 300 K, without spin–orbit coupling. The plasma frequency is Drude's, unscreened. All electrons are taken to have one mean free path λ, which isn't calculated. Correlations that make electrons heavier are left out."], "structure": {"cell": {"a": 4.464, "c": 9.998}, "sites": [["Sr", "2g", 0, 0.5, 0.2549], ["Pd", "1a", 0, 0, 0], ["Pd", "1b", 0.5, 0.5, 0], ["Pd", "2g", 0, 0.5, 0.6265], ["Ge", "1c", 0.5, 0.5, 0.5], ["Ge", "2g", 0, 0.5, 0.8806], ["As", "1d", 0, 0, 0.5]], "relaxed_in": "r²SCAN", "starting_structure": "a calculated one from the Alexandria database"}, "values": {"plasma_frequency_eV": 4.42, "rms_fermi_velocity_1e5_m_per_s": 5.85, "resistivity_times_mean_free_path_1e-16_ohm_m2": 15.4, "lowest_plasma_frequency_eV": 2.72, "highest_plasma_frequency_eV": 5.06, "resistivity_times_mean_free_path_along_best_axis_1e-16_ohm_m2": 11.5, "resistivity_times_mean_free_path_along_worst_axis_1e-16_ohm_m2": 48.6}, "ground_state": {"method": "r²SCAN", "program": "dft", "energy_above_hull_meV_per_atom": 46, "magnetic_order": "none"}, "notes_on_the_results": {"notes": ["The plasma frequency is 5.06 eV in the ab plane and 2.72 along c, with a root mean square of 4.42. On their own k-mesh, these sums have 0.44 states per eV and atom at the Fermi level.", "The resistivity times λ is 11.5 × 10⁻¹⁶ Ω m² in the ab plane and 48.6 along c, with a harmonic mean of 15.4."]}, "run_times": {"this_property": ["r²SCAN single point with band energies (10 atoms, 256 k-points, bands at 50 k-points): 33 s on 4 vCPUs (AMD EPYC).", "r²SCAN single point with band energies, 6 runs (10 atoms, 256 k-points): from 13 s (bands at 270 k-points) to 36 s (bands at 320 k-points) on 16 vCPUs, summing to 2.9 min.", "BoltzTraP2, band interpolation and Boltzmann transport, 4 runs (10 atoms): from 7 s (6 bands, 50 irreducible k-points) to 10 s (7 bands, 660 irreducible k-points) on 4 vCPUs (AMD EPYC), summing to 31 s.", "Together these used 50 vCPU-minutes."]}}